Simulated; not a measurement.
{"formula": "YScCr2Si2C", "space_group": "Cm", "property": "relaxed structure and formation energy", "method": {"name": "r²SCAN", "program": "dft", "known_error": "On magnetic metals in our tests, it missed measured formation enthalpies by 0.08 eV per atom and volumes by 2% on average. Its competing phases and elements may have used any of our builds. Put on one zero, their energies agreed within 0.13 meV per atom in nine of ten, but about one magnetic run in fifty ended in another state."}, "notes": ["A learned potential took the relaxation's first steps, and DFT finished it. No distortion of lower symmetry was looked for, except any that an order of spins or orbitals brings, so the crystal may be unstable against one.", "The hull is built from a list of measured and predicted phases of these elements, in the same method. Most of those were relaxed by a learned potential and then loosely by DFT, which in a few left the potential's cell as it was.", "In our tests the cohesive energies of 22 transition metals missed by 0.4 eV per atom on average, and a compound carries its elements' errors in proportion.", "The states at the Fermi level are averaged over about 0.1 eV.", "A label such as Cr1 counts that element's sites, in the structure's order.", "Our list of phases has no other structure of this formula, so none was compared.", "r²SCAN puts the magnetic metals Cr, Fe and Co too low in energy beside many of their compounds, so one that has been made can seem unstable, most of all where that element is among its competing phases. In our tests, the formation energies of CoSb, Co₂P, Zr₂Co, HfCo₂, FeGe, FeSi and Cr₃Si lay about 0.1 to 0.2 eV per atom above measured ones, but those of Pt's alloys with Cr or Fe (CrPt₃, FePt, FePt₃ and Fe₃Pt) lay about as far below.", "r²SCAN can give a metal moments that are too large, or that the real one lacks, and can choose the wrong order."], "structure": {"cell": {"a": 10.531, "b": 3.779, "c": 6.822, "beta": 125.99}, "sites": [["Y", "2a", 0, 0, 0], ["Sc", "2a", 0.1382, 0, 0.5812], ["Cr", "2a", 0.3666, 0, 0.2146], ["Cr", "2a", 0.7769, 0, 0.3767], ["Si", "2a", 0.4322, 0, 0.62], ["Si", "2a", 0.7073, 0, 0.9597], ["C", "2a", 0.5749, 0, 0.308]], "relaxed_in": "r²SCAN", "before_relaxation": {"source": "a calculated one from the Open Quantum Materials Database", "space_group": "Cm", "cell": {"a": 10.453, "b": 3.629, "c": 6.844, "beta": 125.03}, "sites": [["Y", "2a", 0, 0, 0], ["Sc", "2a", 0.1426, 0, 0.5781], ["Cr", "2a", 0.3686, 0, 0.2206], ["Cr", "2a", 0.7792, 0, 0.3696], ["Si", "2a", 0.4349, 0, 0.6198], ["Si", "2a", 0.71, 0, 0.9591], ["C", "2a", 0.5767, 0, 0.306]]}}, "values": {"formation_energy_eV_per_atom": -0.556, "energy_above_hull_meV_per_atom": 38, "cohesive_energy_eV_per_atom": 5.14, "band_gap_eV": 0.0, "states_at_fermi_level_per_eV_per_atom": 0.37, "unenhanced_sommerfeld_coefficient_mJ_per_K2_per_mol_of_atoms": 0.87, "density_g_per_cm3": 4.63, "volume_Å3_per_atom": 15.69, "magnetic_order": "antiferromagnetic", "kind_of_order_is_decided_in_this_method": true, "net_moment_μB_per_formula_unit": 0.0, "dimensions_of_bonding": 3, "is_polar": true, "nearest_neighbours_Å": {"Cr–C": 1.89, "Cr–Si": 2.41, "Si–Si": 2.42, "Sc–C": 2.46, "Y–C": 2.58}, "neighbours": {"Y": "2 C at 2.58 Å (94° apart), 5 Si (1 at 2.93, 2 at 2.94 and 2 at 3.02 Å), 6 Cr at 3.14 to 3.44 Å and 3 Sc (1 at 3.33 and 2 at 3.67 Å)", "Sc": "2 C at 2.46 Å (101° apart), 5 Si (2 at 2.93, 1 at 2.95 and 2 at 3.00 Å), 6 Cr at 3.10 to 3.50 Å and 3 Y (1 at 3.33 and 2 at 3.67 Å)", "Cr1": "1 C at 1.89 Å, 3 Si (1 at 2.42 and 2 at 2.45 Å), 2 Cr at 2.63 Å, 2 Sc at 3.10 Å and 3 Y (2 at 3.18 and 1 at 3.23 Å)", "Cr2": "1 C at 1.89 Å, 3 Si (2 at 2.41 and 1 at 2.49 Å), 2 Cr at 2.63 Å, 2 Y at 3.14 Å and 3 Sc (2 at 3.17 and 1 at 3.19 Å)", "Si1": "3 Cr (2 at 2.41 and 1 at 2.42 Å), 1 Si at 2.42 Å, 2 Y at 2.94 Å and 3 Sc (1 at 2.95 and 2 at 3.00 Å)", "Si2": "1 Si at 2.42 Å, 3 Cr (2 at 2.45 and 1 at 2.49 Å), 2 Sc at 2.93 Å and 3 Y (1 at 2.93 and 2 at 3.02 Å)", "C": "2 Cr at 1.89 Å (176° apart), 2 Sc at 2.46 Å and 2 Y at 2.58 Å [CCr₂Sc₂Y₂ octahedron, angles 83 to 101°]"}, "shortest_distances_of_other_pairs_Å": {"Y–Y": 3.78, "Sc–Sc": 3.78}, "lowest_mixture_of_other_formulas": [{"formula": "YCr2Si2", "space_group": "I4/mmm", "share_of_atoms": 0.604, "formation_energy_eV_per_atom": -0.567, "structure_is_from": "the Materials Project"}, {"formula": "Sc3CrC4", "space_group": "Immm", "share_of_atoms": 0.264, "formation_energy_eV_per_atom": -0.552, "structure_is_from": "Alexandria"}, {"formula": "Y2Sc2Si2C", "space_group": "I4/mmm", "share_of_atoms": 0.077, "formation_energy_eV_per_atom": -0.884, "structure_is_from": "Alexandria"}, {"formula": "ScCrSi", "space_group": "P4/nmm", "share_of_atoms": 0.033, "formation_energy_eV_per_atom": -0.587, "structure_is_from": "our own calculations"}, {"formula": "ScSi", "space_group": "Cmcm", "share_of_atoms": 0.022, "formation_energy_eV_per_atom": -0.87, "structure_is_from": "the Materials Project"}], "energy_above_that_mixture_meV_per_atom": 38}, "notes_on_the_results": {"notes": ["The formation energy is relative to hcp Y (ferromagnetic in r²SCAN, unlike the real metal; the moments lower that metal by about 40 meV per Y atom), hcp Sc (ferromagnetic in r²SCAN, unlike the real metal; the moments lower that metal by about 40 meV per Sc atom), antiferromagnetic bcc Cr, diamond Si and graphite."]}, "run_times": {"relaxation_and_ground_state": ["The learned potential PET-OMat, first guess at the structure, which DFT may not use (7 atoms): 20 s on 4 vCPUs (AMD EPYC).", "r²SCAN single point (7 atoms, 108 k-points, spin-polarised): 75 s on 4 vCPUs (AMD EPYC).", "r²SCAN single point, 5 runs (7 atoms, spin-polarised, light settings): from 37 s (450 k-points) to 60 s (432 k-points) on 16 vCPUs (AMD EPYC), summing to 4.0 min.", "r²SCAN relaxation, 5 runs: from 12 s (7 atoms, 400 k-points, 5 steps) to 39 s (14 atoms, 180 k-points, spin-polarised, 9 steps) on 16 vCPUs (AMD EPYC), summing to 2.0 min.", "r²SCAN single point, 6 runs (7 atoms): from 12 s (432 k-points, light settings) to 27 s (576 k-points, light settings) on 4 vCPUs (AMD EPYC), summing to 1.8 min.", "r²SCAN single point, 26 runs: from 9 s (7 atoms, 432 k-points, spin-polarised, light settings) to 1.8 min (28 atoms, 120 k-points, spin-polarised, light settings) on 16 vCPUs (AMD EPYC), summing to 14 min.", "r²SCAN relaxation, 4 runs (7 atoms, 360 k-points, spin-polarised, 8 steps): 3.0 to 6.0 min each on 16 vCPUs (AMD EPYC), summing to 18 min.", "r²SCAN single point with band energies (14 atoms, 480 k-points, bands at 264 k-points, spin-polarised): 67 s on 16 vCPUs (AMD EPYC).", "Together these used 11 vCPU-hours."]}}